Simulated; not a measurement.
{"formula": "YAu2", "space_group": "I4/mmm", "property": "surface energy and work function", "of": {"face": "(1 1 0)", "termination": "YAu2, with YAu2 at 2.64 Å beneath it as cut"}, "method": {"name": "r²SCAN on a slab", "program": "dft", "known_error": "In our r²SCAN tests, work functions were 0.2 eV too low on average and up to 0.7 (37 faces of 16 crystals), and five elements' mean surface energies within 21% of measurement; compounds' are untested."}, "notes": ["The surface stress is rough: in our test on one face of a metal, it went from 0.8 to 1.9 N/m with the mesh and the thickness.", "The cut breaks 16.8 Y–Au (3.03 Å) and 8.4 Au–Au (3.05 Å) bonds per nm², for the two new faces together.", "The slab is bare and stoichiometric. A learned potential (PET-OMat) chose its cut and starting positions, from which r²SCAN relaxed it. A reconstruction may have been missed, and no other thickness was tried.", "The values leave out spin–orbit coupling."], "values": {"surface_energy_J_per_m2": 1.0, "work_function_eV": 3.76, "tensile_surface_stress_averaged_over_directions_N_per_m": 1.7, "outer_atoms_move_out_from_slab_middle_A": {"Y": 0.04, "Au": -0.06}}, "structure": {"cell": {"a": 3.727, "c": 9.014}, "sites": [["Y", "2a", 0, 0, 0], ["Au", "4e", 0, 0, 0.3347]], "relaxed_in": "r²SCAN", "starting_structure": "a calculated one from the Materials Project", "slab": {"atoms": 18, "thickness_A": 15.8, "surface_cell": {"a": 5.22, "b": 5.22, "gamma": 119.4}}}, "ground_state": {"method": "r²SCAN", "program": "dft", "energy_above_hull_meV_per_atom": 0, "magnetic_order": "none"}, "run_times": {"this_property": ["The learned potential PET-OMat, first guess at the structure, which DFT may not use (3 atoms): 8 s on 4 vCPUs (AMD EPYC).", "The learned potential PET-OMat, screening and relaxations of candidate slabs, 3 runs (at most 112 atoms): from 29 s (1 face) to 75 s (12 faces) on 16 vCPUs, summing to 2.3 min.", "r²SCAN relaxation in a fixed cell, 2 runs (cell with vacuum): 15 s (18 atoms, 49 k-points, 3 steps) and 24 s (15 atoms, 100 k-points, 4 steps) on 16 vCPUs (AMD EPYC).", "r²SCAN relaxation in a fixed cell (9 atoms, 100 k-points, cell with vacuum, 4 steps): 23 s on 4 vCPUs (AMD EPYC).", "r²SCAN single point, 2 runs (cell with vacuum): 23 s (18 atoms, 121 k-points) and 26 s (15 atoms, 225 k-points) on 16 vCPUs (AMD EPYC).", "r²SCAN single point, 4 runs: from 14 s (3 atoms, 15×15×15 k-mesh) to 31 s (3 atoms, 4,275 k-points) on 4 vCPUs (AMD EPYC), summing to 96 s.", "Together these used 69 vCPU-minutes.", "These runs were for 3 cuts of its faces together."]}}